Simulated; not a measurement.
{"formula": "Hf4SeS", "space_group": "P-6m2", "property": "relaxed structure and formation energy", "method": {"name": "r²SCAN", "program": "dft", "known_error": "On compounds other than oxides and halides in our tests, it missed measured formation enthalpies by 0.06 eV per atom and volumes by 1.6% on average. Its competing phases and elements may have used any of our builds. Put on one zero, their energies agreed within 0.13 meV per atom in nine of ten, but about one magnetic run in fifty ended in another state."}, "notes": ["A learned potential took the relaxation's first steps, and DFT finished it. No distortion of lower symmetry was looked for, except any that an order of spins or orbitals brings, so the crystal may be unstable against one.", "The values with spin–orbit coupling rest on a further run, with no atom moved. All the others leave it out.", "The hull is built from a list of measured and predicted phases of these elements, in the same method. Most of those were relaxed by a learned potential and then loosely by DFT, which in a few left the potential's cell as it was.", "In our tests the cohesive energies of 22 transition metals missed by 0.4 eV per atom on average, and a compound carries its elements' errors in proportion.", "The states at the Fermi level are averaged over about 0.1 eV.", "A label such as Hf1 counts that element's sites, in the structure's order.", "The formation energy is relative to hcp Hf, trigonal Se and orthorhombic S₈.", "Our list of phases has no other structure of this formula, so none was compared."], "values": {"formation_energy_eV_per_atom": -1.046, "energy_above_hull_meV_per_atom": 5, "cohesive_energy_eV_per_atom": 6.2, "band_gap_eV": 0.0, "states_at_fermi_level_per_eV_per_atom": 0.39, "unenhanced_sommerfeld_coefficient_mJ_per_K2_per_mol_of_atoms": 0.91, "density_g_per_cm3": 11.35, "volume_Å3_per_atom": 20.11, "magnetic_order": "none", "formation_energy_with_spin_orbit_eV_per_atom": -1.045, "band_gap_with_spin_orbit_eV": 0.0, "states_at_fermi_level_with_spin_orbit_per_eV_per_atom": 0.41, "dimensions_of_bonding": 3, "is_polar": false, "nearest_neighbours_Å": {"Hf–S": 2.64, "Hf–Se": 2.74}, "neighbours": {"Hf1": "3 Se at 2.74 Å and 9 Hf (3 at 3.04 and 6 at 3.41 Å)", "Hf2": "3 S at 2.64 Å and 10 Hf (3 at 3.04, 6 at 3.41 and 1 at 3.53 Å)", "Se": "6 Hf at 2.74 Å [SeHf₆ trigonal prism]", "S": "6 Hf at 2.64 Å [SHf₆ trigonal prism]"}, "lowest_mixture_of_other_formulas": [{"formula": "Hf2S", "space_group": "P6_3/mmc", "share_of_atoms": 0.5, "formation_energy_eV_per_atom": -1.17, "structure_is_from": "the Materials Project"}, {"formula": "Hf2Se", "space_group": "P6_3/mmc", "share_of_atoms": 0.5, "formation_energy_eV_per_atom": -0.932, "structure_is_from": "the Materials Project"}], "energy_above_that_mixture_meV_per_atom": 5}, "structure": {"cell": {"a": 3.41, "c": 11.984}, "sites": [["Hf", "2g", 0, 0, 0.1594], ["Hf", "2h", "1/3", "2/3", 0.3527], ["Se", "1e", "2/3", "1/3", 0], ["S", "1f", "2/3", "1/3", 0.5]], "relaxed_in": "r²SCAN", "before_relaxation": {"source": "a calculated one from the Open Quantum Materials Database", "space_group": "P-6m2", "cell": {"a": 3.403, "c": 12.066}, "sites": [["Hf", "2g", 0, 0, 0.1594], ["Hf", "2h", "1/3", "2/3", 0.3532], ["Se", "1e", "2/3", "1/3", 0], ["S", "1f", "2/3", "1/3", 0.5]]}}, "notes_on_the_results": {"notes": ["Through its 3 Se, Hf1 shares a face with 1 Hf, and corners with 12 Hf (Hf–Se–Hf 77 to 138°). Through its 3 S, Hf2 shares a face with 1 Hf, and corners with 12 Hf (Hf–S–Hf 80 to 136°).", "The relaxed crystal is itself among the listed phases, one from OQMD.", "No lower state came from starting with parallel spins."]}, "run_times": {"relaxation_and_ground_state": ["The learned potential PET-MAD, first guess at the structure, which DFT may not use (6 atoms): 12 s on 4 vCPUs (AMD EPYC).", "r²SCAN single point, 5 runs (6 atoms): from 9 s (300 k-points, light settings) to 17 s (1,125 k-points) on 4 vCPUs (AMD EPYC), summing to 66 s.", "r²SCAN relaxation (6 atoms, 363 k-points, 6 steps): 16 s on 4 vCPUs (AMD EPYC).", "r²SCAN single point with band energies (6 atoms, 576 k-points, bands at 180 k-points): 44 s on 4 vCPUs (AMD EPYC).", "r²SCAN single point with density of states (6 atoms, 243 k-points, 1,944-point k-mesh for the density of states): 19 s on 4 vCPUs (AMD EPYC).", "r²SCAN+SOC single point with density of states (6 atoms, 243 k-points, 1,944-point k-mesh for the density of states): 22 s on 16 vCPUs (AMD EPYC).", "Together these used 16 vCPU-minutes."]}}